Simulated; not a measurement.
{"material": "amorphous SiO₂/largely crystalline HfO₂ with an oxide layer of Rb, at 10.9×10¹⁴ cations/cm²", "family": "thinner and thicker dipole layers between amorphous silica and largely crystalline hafnia", "design": {"dopant": "Rb", "codopant": null, "share": 50, "cations": 12}, "added_cations_1e14_per_cm2": {"Rb": 10.88}, "method": "Learned potentials made this structure. NEP89 quenched the two films, and PET-MAD relaxed them, and then, with every mass set to 25 u, melted the middle of the stack at 5000 K, held it at 3200 K for 4.5 ps, cooled it to 1400 K in 9 ps and then to 100 K, and relaxed it. r²SCAN at 500 eV (PAW, Γ point, dipole correction) then relaxed it for up to 12 steps, towards 0.12 eV/Å. Atoms tagged 0 stayed where the potentials put them, and those tagged 2 moved as one body. The undoped stacks' and crystalline oxides' values were calculated beforehand in the DFT code, with the same PAW files. A threshold shift is the vacuum step of a blank, which is the same stack with a layer of HfO₂, less this stack's. The blank's layer has as many cations as this one. What HSE06 adds to the blank is taken from a blank with eight. No cell was tested for whether bonds still join the silica to the hafnia.", "check_against_measurements": "At this dose the method failed its check. With La, Al and Y, mean shifts from the blank were 0.37 V off, where predicting no shift gives 0.29, though the three came out in the measured order. From the stack with no layer, which wasn't the check's zero, they were 0.20 V off. The measured values were interpolated or scaled from other doses, and the other elements and quantities are unchecked at this one. No measured shift was compared for Rb.", "limits": "There is no silicon channel, gate metal or fixed charge, and the layer was put at the interface by hand. The potentials have no explicit long-range electrostatics. PET-MAD's energies favour large dipoles more than r²SCAN's do, so it probably exaggerates differences between layers. The slab's free faces can set its gap. The melt's height is fixed by an assumed volume for each oxide, which the added thickness mostly repeats.", "note": "This is one small glass. Its step scatters from glass to glass by 0.6 to 1.2 V, depending on the layer, so only the mean of many is a prediction. A state's shares are as the DFT code divides it among the atoms, and another division would give other shares.", "zero_of_the_shifts": "The blank only adds HfO₂ to HfO₂, which should shift nothing, yet its vacuum step lies 0.41 ± 0.05 V from that of the stack with no layer, for an unknown cause. So the zero of these shifts is unsure by about that much, and those from the blank were mostly more negative than the measured ones.", "threshold_shift_of_all_cells_V": {"mean": -2.973, "standard_error": 0.124, "cells": 98, "mean_from_the_stack_with_no_layer": -2.576}, "r2SCAN": {"vacuum_step_hafnia_less_silica_eV": 1.253, "slab_gap_eV": 2.797, "highest_filled_state_shares": {"O": 0.95, "Si": 0.0, "Hf": 0.04, "Rb": 0.0}, "lowest_empty_state_shares": {"O": 0.65, "Si": 0.25, "Hf": 0.0, "Rb": 0.1}, "threshold_shift_V": -2.721, "largest_force_left_eV_per_angstrom": 0.67, "dopants": {"Rb": {"effective_coordination_number": 4.86, "oxygen_bond_angstrom": 2.868, "share_of_its_oxygens_on_Si": 0.49, "share_of_its_oxygens_on_Hf": 0.51}}, "Si_O_Si_bridges": 46, "oxygens_on_one_Si": 4, "O_O_bonds": 0}, "structure_from_the_learned_potentials": {"cell_angstrom": [10.5, 10.5, 31.0], "elements": "O O Si O O O O O O O Si O O O Si Si O O Si Si O O Si Si O O Si O Si Si O Si Si Si Si Si O Si Si O Si O Si O O O O O Si O O O O O O Si O O O O O O O Si O O Si O O O O O O Hf Hf Hf O O O Hf O O O O O Hf O O O Hf Hf Hf O O O Hf O O O O O Hf O O O O O O O Hf O O O O Hf O Hf O O Hf Hf O O O Hf O O O O O Hf O Hf Hf Hf Hf O Hf O O O Hf O Hf Rb Rb Rb O O O Rb Rb O O Rb Rb O Rb Rb Rb Rb Rb", "tags": "101000101101001011110110100000111000111111111010111100001000001000010111221122212111221111121222212112122121221211111212211122222221111211122221111111111111111111", "positions_angstrom": [[8.414, 8.961, 10.054], [10.096, 2.97, 6.158], [1.037, 9.854, 11.304], [10.276, 7.886, 8.281], [8.275, 9.634, 7.638], [0.673, 5.413, 7.4], [8.078, 4.247, 10.563], [6.567, 9.819, 5.493], [1.11, 6.219, 9.85], [0.911, 0.825, 11.932], [7.968, 6.648, 6.507], [6.062, 6.181, 13.322], [10.433, 0.871, 7.703], [6.603, 4.826, 8.499], [6.336, 7.155, 12.146], [10.237, 1.318, 6.148], [2.458, 4.568, 14.911], [9.185, 2.225, 13.074], [7.718, 1.438, 13.085], [2.252, 5.498, 10.784], [8.426, 7.992, 5.651], [3.962, 1.981, 11.118], [5.007, 2.978, 11.936], [3.906, 7.888, 8.057], [3.424, 6.622, 10.877], [9.047, 0.356, 5.524], [1.273, 0.52, 8.534], [5.052, 3.951, 6.678], [8.095, 9.594, 6.025], [8.754, 8.41, 8.59], [5.487, 4.101, 10.871], [3.741, 8.193, 11.008], [3.182, 2.616, 9.827], [2.573, 0.771, 5.994], [4.541, 2.48, 7.128], [5.128, 10.182, 6.158], [2.474, 9.072, 11.651], [0.058, 2.273, 12.081], [8.616, 9.166, 11.661], [7.769, 8.002, 12.401], [6.675, 4.943, 10.136], [5.086, 8.32, 11.939], [2.386, 3.995, 13.453], [2.773, 4.157, 10.034], [2.009, 5.201, 12.358], [2.347, 10.496, 7.429], [6.366, 2.166, 12.351], [4.578, 6.407, 7.908], [9.405, 3.389, 10.142], [0.096, 3.761, 11.206], [6.571, 6.469, 10.656], [9.413, 1.835, 10.579], [7.896, 7.128, 8.076], [5.435, 1.147, 6.84], [3.135, 2.264, 6.332], [9.962, 4.317, 7.12], [7.963, 0.061, 12.163], [4.354, 2.448, 8.735], [2.32, 7.533, 7.818], [6.473, 6.124, 6.15], [8.878, 5.3, 6.397], [1.109, 0.936, 5.313], [4.075, 8.666, 9.486], [0.96, 6.769, 8.294], [9.624, 3.639, 8.567], [4.681, 8.892, 7.044], [5.628, 5.337, 7.301], [1.884, 1.81, 9.317], [3.78, 10.468, 5.234], [10.237, 9.019, 11.895], [1.23, 2.854, 13.213], [0.976, 9.916, 9.678], [5.805, 5.672, 23.755], [7.06, 2.17, 25.336], [8.054, 6.16, 16.927], [7.229, 1.778, 21.948], [8.528, 5.674, 23.942], [5.806, 2.17, 23.754], [5.768, 0.421, 25.711], [3.495, 7.321, 20.265], [5.766, 7.426, 25.711], [1.558, 0.413, 21.801], [5.274, 9.523, 16.799], [10.199, 9.088, 20.037], [0.513, 3.922, 25.703], [9.644, 7.422, 24.23], [7.988, 4.248, 16.793], [10.1, 6.021, 19.947], [4.497, 4.043, 22.126], [0.51, 2.105, 21.582], [5.516, 7.983, 17.886], [7.062, 9.168, 25.336], [5.685, 0.395, 21.935], [3.28, 2.173, 23.951], [5.808, 9.167, 23.753], [9.643, 3.922, 24.228], [0.514, 0.421, 25.704], [5.168, 8.652, 19.854], [8.53, 9.171, 23.943], [1.838, 3.593, 21.248], [7.139, 3.755, 21.686], [4.392, 7.425, 24.241], [7.266, 1.157, 14.562], [8.21, 7.42, 25.76], [2.955, 3.922, 25.763], [4.675, 7.414, 22.098], [5.767, 3.924, 25.712], [9.969, 3.93, 22.128], [8.207, 3.922, 25.755], [1.805, 9.171, 25.336], [3.725, 7.251, 18.096], [0.513, 7.422, 25.704], [7.694, 7.151, 18.667], [2.014, 7.186, 21.864], [6.061, 5.402, 21.742], [2.312, 5.653, 19.92], [9.01, 0.308, 19.615], [0.556, 5.666, 23.747], [6.274, 6.818, 16.362], [1.806, 5.67, 25.335], [7.062, 5.672, 25.336], [2.36, 8.908, 20.034], [9.185, 0.864, 22.051], [7.433, 1.546, 20.02], [9.643, 0.423, 24.23], [3.278, 9.174, 23.951], [2.954, 0.423, 25.766], [3.278, 5.674, 23.949], [0.553, 2.17, 23.749], [8.209, 0.421, 25.758], [4.394, 0.423, 24.242], [7.259, 7.054, 21.593], [8.809, 7.561, 20.378], [1.051, 8.973, 21.566], [6.113, 8.912, 21.59], [4.394, 3.924, 24.239], [7.753, 9.368, 20.566], [3.579, 4.124, 20.274], [5.014, 5.62, 20.059], [0.555, 9.167, 23.749], [8.526, 2.171, 23.942], [1.807, 2.172, 25.335], [2.952, 7.422, 25.764], [0.769, 5.544, 21.494], [3.682, 0.618, 19.823], [4.627, 0.232, 14.315], [0.924, 8.509, 17.658], [3.855, 3.082, 18.722], [9.957, 7.439, 22.127], [10.407, 1.774, 19.721], [9.526, 5.674, 13.44], [8.607, 3.88, 19.415], [8.842, 0.136, 17.735], [4.009, 3.476, 13.127], [6.842, 0.93, 9.526], [9.621, 2.185, 16.021], [9.573, 6.864, 15.997], [5.3, 4.239, 15.752], [1.505, 4.885, 17.437], [3.872, 7.066, 14.734], [7.983, 9.215, 15.517], [6.284, 1.503, 17.559]]}, "structure_after_r2SCAN": {"cell_angstrom": [10.5, 10.5, 31.0], "elements": "O O Si O O O O O O O Si O O O Si Si O O Si Si O O Si Si O O Si O Si Si O Si Si Si Si Si O Si Si O Si O Si O O O O O Si O O O O O O Si O O O O O O O Si O O Si O O O O O O Hf Hf Hf O O O Hf O O O O O Hf O O O Hf Hf Hf O O O Hf O O O O O Hf O O O O O O O Hf O O O O Hf O Hf O O Hf Hf O O O Hf O O O O O Hf O Hf Hf Hf Hf O Hf O O O Hf O Hf Rb Rb Rb O O O Rb Rb O O Rb Rb O Rb Rb Rb Rb Rb", "tags": "101000101101001011110110100000111000111111111010111100001000001000010111221122212111221111121222212112122121221211111212211122222221111211122221111111111111111111", "positions_angstrom": [[8.404, 8.922, 10.048], [10.096, 2.97, 6.158], [1.005, 9.819, 11.28], [10.276, 7.886, 8.281], [8.275, 9.634, 7.638], [0.673, 5.413, 7.4], [8.136, 4.367, 10.577], [6.567, 9.819, 5.493], [1.116, 6.216, 9.846], [0.806, 0.791, 11.889], [7.968, 6.648, 6.507], [6.089, 6.135, 13.224], [10.433, 0.871, 7.703], [6.603, 4.826, 8.499], [6.319, 7.149, 12.082], [10.237, 1.318, 6.148], [2.396, 4.577, 14.936], [9.169, 2.12, 13.044], [7.692, 1.326, 13.088], [2.233, 5.479, 10.791], [8.426, 7.992, 5.651], [3.969, 1.981, 11.126], [5.017, 2.976, 11.965], [3.906, 7.888, 8.057], [3.39, 6.613, 10.943], [9.047, 0.356, 5.524], [1.273, 0.52, 8.534], [5.052, 3.951, 6.678], [8.095, 9.594, 6.025], [8.754, 8.41, 8.59], [5.532, 4.058, 10.868], [3.718, 8.182, 11.025], [3.188, 2.616, 9.841], [2.573, 0.771, 5.994], [4.541, 2.48, 7.128], [5.128, 10.182, 6.158], [2.456, 9.079, 11.637], [0.116, 2.235, 12.255], [8.615, 9.118, 11.647], [7.768, 7.941, 12.35], [6.693, 4.948, 10.139], [5.08, 8.335, 11.917], [2.387, 3.995, 13.488], [2.782, 4.163, 10.013], [1.913, 5.104, 12.324], [2.347, 10.496, 7.429], [6.34, 2.129, 12.423], [4.578, 6.407, 7.908], [9.241, 3.22, 10.088], [0.025, 3.418, 11.134], [6.482, 6.497, 10.572], [8.861, 1.711, 10.277], [7.896, 7.128, 8.076], [5.435, 1.147, 6.84], [3.135, 2.264, 6.332], [9.962, 4.317, 7.12], [7.933, -0.014, 12.135], [4.354, 2.448, 8.735], [2.32, 7.533, 7.818], [6.473, 6.124, 6.15], [8.878, 5.3, 6.397], [1.109, 0.936, 5.313], [4.059, 8.643, 9.494], [0.96, 6.769, 8.294], [9.624, 3.639, 8.567], [4.681, 8.892, 7.044], [5.628, 5.337, 7.301], [1.904, 1.794, 9.318], [3.78, 10.468, 5.234], [10.234, 8.966, 11.871], [1.268, 2.792, 13.301], [0.981, 9.902, 9.658], [5.449, 5.17, 23.754], [6.703, 1.668, 25.335], [7.716, 5.834, 16.964], [6.849, 1.316, 21.985], [8.172, 5.172, 23.94], [5.449, 1.669, 23.753], [5.411, -0.081, 25.71], [3.145, 6.824, 20.251], [5.41, 6.925, 25.709], [1.182, -0.081, 21.776], [4.949, 9.268, 16.851], [9.831, 8.636, 20.045], [0.157, 3.421, 25.701], [9.288, 6.92, 24.228], [7.616, 3.925, 16.887], [9.742, 5.558, 19.921], [4.123, 3.543, 22.114], [0.132, 1.62, 21.58], [5.22, 7.701, 17.92], [6.706, 8.667, 25.335], [5.327, -0.102, 21.951], [2.924, 1.671, 23.949], [5.452, 8.665, 23.751], [9.286, 3.42, 24.227], [0.157, -0.08, 25.702], [4.808, 8.203, 19.883], [8.173, 8.669, 23.941], [1.458, 3.118, 21.283], [6.764, 3.287, 21.718], [4.036, 6.923, 24.239], [7.298, 0.934, 14.552], [7.853, 6.918, 25.758], [2.598, 3.42, 25.761], [4.327, 6.9, 22.073], [5.41, 3.423, 25.71], [9.597, 3.448, 22.106], [7.851, 3.42, 25.753], [1.448, 8.669, 25.335], [3.486, 6.813, 18.039], [0.156, 6.92, 25.702], [7.289, 6.777, 18.693], [1.677, 6.687, 21.84], [5.672, 4.925, 21.739], [1.954, 5.158, 19.865], [8.61, -0.146, 19.668], [0.2, 5.164, 23.745], [6.013, 6.614, 16.343], [1.45, 5.168, 25.334], [6.705, 5.17, 25.334], [1.991, 8.399, 19.997], [8.809, 0.398, 22.022], [7.033, 1.086, 20.042], [9.287, -0.079, 24.229], [2.921, 8.673, 23.949], [2.597, -0.079, 25.764], [2.922, 5.172, 23.948], [0.196, 1.668, 23.747], [7.853, -0.081, 25.756], [4.037, -0.079, 24.24], [6.908, 6.546, 21.572], [8.46, 7.098, 20.396], [0.698, 8.475, 21.56], [5.768, 8.416, 21.628], [4.038, 3.423, 24.238], [7.39, 8.892, 20.598], [3.168, 3.618, 20.313], [4.633, 5.093, 20.023], [0.198, 8.666, 23.747], [8.169, 1.67, 23.941], [1.45, 1.67, 25.333], [2.596, 6.92, 25.762], [0.392, 5.062, 21.496], [3.376, 0.122, 19.96], [4.566, 0.234, 14.546], [0.597, 8.636, 17.649], [3.514, 2.501, 18.824], [9.625, 6.951, 22.108], [10.028, 1.301, 19.71], [9.035, 5.383, 13.58], [8.23, 3.43, 19.489], [8.48, -0.304, 17.764], [3.974, 3.506, 13.1], [6.531, 0.66, 9.657], [9.305, 1.883, 16.318], [9.289, 6.526, 16.087], [4.462, 4.308, 16.961], [0.895, 5.153, 17.379], [3.904, 6.884, 14.661], [7.7, 8.89, 15.506], [5.933, 1.273, 17.599]]}, "run_times": ["melt and quench of 2 cells with the learned potential PET-MAD, 64 runs (162 atoms): 3,650 to 7,437 s each on 4 vCPUs (AMD EPYC).", "r²SCAN relaxation, 106 runs (162 atoms): 187 to 972 s each on 16 vCPUs (AMD EPYC, Intel Xeon).", "HSE06 single point, 4 runs (162 atoms): 448 to 1,031 s each on 16 vCPUs (AMD EPYC, Intel Xeon).", "r²SCAN relaxation (162 atoms): 435 s on 16 vCPUs (AMD EPYC)."]}